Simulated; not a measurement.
{"formula": "Sc3TeSe", "space_group": "P2_1/m", "property": "magnetic ground state among collinear orders", "method": {"name": "r²SCAN", "program": "dft", "known_error": "On metals with no moment on V to Ni or in an f shell in our tests, it told rightly whether a magnet has a net moment or is an antiferromagnet in 4 of 7, gave moments to 7 of 18 that have no magnetic order, and made weak magnets' moments several times too large. Its competing phases and elements may have used one too. Put on one zero, their energies agreed within 0.13 meV per atom in nine of ten, but about one magnetic run in fifty ended in another state."}, "notes": ["The moments are spins alone, and a site's is that within a sphere whose radius is about 0.4 of its atom's shortest bond.", "A label such as Sc3 counts that element's sites, in the structure's order.", "The values with spin–orbit coupling rest on a further run, with no atom moved and the spins started along c. All the others leave it out."], "caution": "Some of these results are doubtful; see the notes after them.", "structure": {"cell": {"a": 6.432, "b": 3.93, "c": 8.971, "beta": 95.42}, "sites": [["Sc", "2e", 0.0225, 0.25, 0.1726], ["Sc", "2e", 0.5227, 0.25, 0.1757], ["Sc", "2e", 0.6921, 0.25, 0.5806], ["Te", "2e", 0.2049, 0.25, 0.6563], ["Se", "2e", 0.7383, 0.25, 0.9285]], "relaxed_in": "r²SCAN", "starting_structure": "a calculated one from the Alexandria database"}, "values": {"magnetic_order": "antiferromagnetic", "kind_of_order_is_decided_in_this_method": true, "net_moment_μB_per_formula_unit": 0.0, "site_moments_μB": {"Sc3": [0.37, -0.37]}, "with_spin_orbit": {"sizes_of_spin_moments_μB": {"Sc": {"from": 0.0, "to": 0.37}}}, "without_it_on_the_same_k_points": {"sizes_of_spin_moments_μB": {"Sc": {"from": 0.0, "to": 0.37}}}, "list_of_orders": [{"order": "the ground state's order (spins opposed in half of the Sc3–Sc3 pairs at 3.48 Å and none at 6.41 Å)", "energy_meV_per_magnetic_atom": -4.0}, {"order": "spins opposed in half of the Sc3–Sc3 pairs at 3.48 Å and all at 6.41 Å (0.2 μB on Sc)", "energy_meV_per_magnetic_atom": -2.2}, {"order": "no moments", "energy_meV_per_magnetic_atom": 0}]}, "ground_state": {"method": "r²SCAN", "program": "dft", "energy_above_hull_meV_per_atom": 90}, "notes_on_the_results": {"notes": ["By their coarse meshes of k-points, the list's energies can be several meV off.", "Spins are opposed in half of the Sc3–Sc3 pairs at 3.37 Å and in all at 3.93 Å. The spins form alternating (012) layers, 3.0 Å apart. The pairs that Te bridges at over 140° are Sc–Te–Sc at 6.43 Å (156°), all parallel. Only some starts reach its moments, and DFT often gives such a metal moments that the real one lacks, so this one's may not be real.", "This is the lowest state found from 13 collinear starts. The list's distances and energies, per magnetic atom, are from rougher runs with fewer k-points, on the structure relaxed from parallel spins. With the two compared states relaxed and with the full k-points, this state lies 9.9 meV per magnetic atom below the state without moments. The atoms that count as magnetic here are 1/3 of the Sc.", "In its magnetic order, a distortion shifts atoms by up to 0.01 Å, which is averaged out in the structure that is given."]}}